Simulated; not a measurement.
{"formula": "TiTe2", "space_group": "P-3m1", "property": "relaxed structure and ground state", "method": {"name": "AM05", "program": "VASP 6.6.1", "in_general": "The crystal is relaxed with density functional theory in VASP, a plane-wave PAW code, using AM05, a GGA functional, with spin. DFT starts from a learned potential's guess (PET-MAD or PET-OMat) where that lies near the starting structure, and from the starting structure too where the guess goes far. A few collinear magnetic orders are tried wherever a moment survives, and the relaxation keeps the starting symmetry unless such an order lowers it. All this is at 0 K, for perfectly ordered crystals, without zero-point energy, spin–orbit coupling, a Hubbard U or long-range dispersion forces. VASP gives the energies, forces and stresses, and our own optimiser moves the atoms and the cell, with the stress corrected for the finite cutoff."}, "structure": {"cell": {"a": 3.69, "c": 6.549}, "sites": [["Ti", "1a", 0, 0, 0], ["Te", "2d", "1/3", "2/3", 0.2636]], "relaxed_in": "AM05", "starting_structure": "a measured one from the Crystallography Open Database", "before_relaxation": {"space_group": "P-3m1", "cell": {"a": 3.777, "c": 6.498}, "sites": [["Ti", "1a", 0, 0, 0], ["Te", "2d", "1/3", "2/3", 0.2628]]}}, "values": {"volume_Å3_per_atom": 25.75, "density_g_per_cm3": 6.52, "formation_energy_eV_per_atom": -0.697, "band_gap_eV": 0.0, "magnetic_order": "none"}, "measured": ["Measured at an unlisted temperature: a = 3.777 Å and c = 6.498 Å (Arnaud and Chevreton, Journal of Solid State Chemistry, 1981; COD 1008063). The relaxed volume is 3.8% smaller. In the measured cell, the relaxed fractional coordinates put every atom within 0.01 Å of its measured place."], "notes_on_the_results": {"notes": ["Relaxed TiTe₂: space group P-3m1, 3 atoms in the primitive cell, 25.75 Å³ per atom, 6.52 g/cm³", "Neighbours: Ti has 6 Te at 2.74 Å [TiTe₆ octahedron, angles 85 to 95°]. Te has 3 Ti at 2.74 Å. The shortest Ti–Ti distance is 3.69 Å.", "The strongest bonds, judged by their lengths, form layers, and the shortest contact between those is Te–Te at 3.76 Å.", "Formation energy: −0.697 eV per atom, from ω-Ti (space group P6/mmm; AM05 puts this form 16 meV per atom lower than hcp Ti) and trigonal Te (space group P3_121).", "Magnetism: no moments. No lower state came from starting with parallel spins.", "Band gap (AM05): none, so it is a metal. The density of states at the Fermi level, averaged over about 0.1 eV, is 0.48 per eV per atom."]}, "run_times": {"this_calculation": ["VASP, AM05 single point, 3 runs (3 atoms, light settings): from 17 s (375 k-points) to 20 s (75 k-points, spin-polarised) on 16 vCPUs, summing to 56 s.", "The learned potential PET-OMat, finite-difference Hessian to precondition DFT's relaxation, 2 runs (3 atoms): 12 s each on 4 vCPUs (AMD EPYC).", "VASP, AM05 relaxation, 2 runs (3 atoms): 80 s (288 k-points, 6 steps) and 87 s (1,800 k-points, 3 steps) on 16 vCPUs.", "VASP, AM05 single point with band energies (3 atoms, 648 k-points, bands at 178 k-points): 37 s on 16 vCPUs (AMD EPYC).", "Together these used 71 vCPU-minutes."]}}